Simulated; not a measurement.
{"formula": "CuCd2GaSe4", "space_group": "I-42m", "property": "orbital make-up of the electronic states", "method": {"name": "r²SCAN+rVV10, with Löwdin's projections of the states", "program": "our DFT code", "known_error": "In our tests on 61 crystals, our DFT code and VASP agreed within 0.05 eV on a centre and 1 point on a share nine times in ten, but another choice of orbitals often changes a share by 10 to 60% of itself, and typically moves a centre by 0.1 eV, or by 0.3 for an early metal's d and 0.7 for a metal's p."}, "notes": ["Our DFT code projects the states on free atoms' orbitals, made orthogonal by Löwdin's method, and our own script averages over energy, so counts and shares are approximate.", "A shell's centre is the mean energy of the middle 80% of its filled states, over all its element's atoms, and its marks are the means around their 10% and 90% points. Its count includes its share of the bonds, so a formally empty shell has one too.", "In our tests against measurement (in arXiv:1505.05245 and arXiv:2007.11150), r²SCAN put the d states of Zn and Cd 1.6 to 3.2 eV too high.", "Energies are from the valence-band top, and states are counted down to −12 eV, or −17 for Cd 4d, Ga 4s, Ga 4p and Se 4p. A shell may have gaps between its marks, so its centre is a mean and needn't be a level. Weight in a distant band can pull a mark far out, and the centre too.", "The shares of the highest filled and the lowest empty state are means over any states that are degenerate with them. Those within 0.3 eV can differ, since a flatter band nearby can outweigh that state.", "These states are calculated without spin–orbit coupling, which would split Se 4p.", "The remaining notes are on the crystal's structure and ground state.", "r²SCAN+rVV10 puts Cu's and Ag's filled d levels too high, so such a compound's gap is typically 0.6 to 1.1 eV too narrow, and can close."], "caution": "Some of these results are doubtful; see the notes after them.", "structure": {"cell": {"a": 5.802, "c": 11.782}, "sites": [["Cu", "2a", 0, 0, 0], ["Cd", "4d", 0, 0.5, 0.25], ["Ga", "2b", 0, 0, 0.5], ["Se", "8i", 0.2499, 0.2499, 0.3895]], "relaxed_in": "r²SCAN+rVV10", "starting_structure": "a calculated one from the Materials Project"}, "values": {"filled_shells": {"Cu 3d": {"electrons_per_atom": 9.8, "centre_eV": -1.38, "lower_mark_eV": -3.0, "upper_mark_eV": -0.4}, "Cd 4d": {"electrons_per_atom": 10.0, "centre_eV": -8.61, "lower_mark_eV": -8.8, "upper_mark_eV": -8.3}, "Ga 4s": {"electrons_per_atom": 1.0, "centre_eV": -7.87, "lower_mark_eV": -14.0, "upper_mark_eV": -4.9}, "Ga 4p": {"electrons_per_atom": 1.7, "centre_eV": null, "lower_mark_eV": null, "upper_mark_eV": -2.2}, "Se 4p": {"electrons_per_atom": 4.9, "centre_eV": -3.12, "lower_mark_eV": -5.7, "upper_mark_eV": -1.0}}, "shares_within_0.3_eV_of_the_valence_band_top_percent": {"Se 4p": 49, "Cu 3d": 46, "Cd 4d": 1, "Ga 4p": 1, "the rest": 4}, "shares_within_0.3_eV_of_the_conduction_band_bottom_percent": {"Se 4p": 15, "Ga 4s": 14, "Cu 3d": 3, "the rest": 67}, "shares_of_the_highest_filled_state_percent": {"Se 4p": 51, "Cu 3d": 44, "Cd 4d": 1, "Ga 4p": 1, "the rest": 3}, "shares_of_the_lowest_empty_state_percent": {"Ga 4s": 16, "Se 4p": 6, "Cu 3d": 1, "the rest": 78}}, "ground_state": {"method": "r²SCAN+rVV10", "program": "our DFT code", "energy_above_hull_meV_per_atom": 21, "magnetic_order": "none"}, "notes_on_the_results": {"notes": ["Part of Ga 4p lies far down, among the s bands, which pull its lower mark down to −13.4 eV, and can pull its centre too, which comes out at −6.47 eV, so neither is given as a value.", "At the conduction-band bottom the band is so light that few k-points lie near it, so the shares within 0.3 eV of it may be off by 10 points.", "The rest of the states lies in shells that aren't named, such as most elements' outer s, or in no orbital, as between the atoms. At the conduction-band bottom it is so large that the named shells are a poor description. Most metals' empty p shells aren't projected on, so their neighbours' counts and shares take in part of that weight."]}, "run_times": {"this_property": ["Our DFT code, r²SCAN+rVV10 single point with density of states (8 atoms, 6×6×6 k-mesh, 11×11×11 k-mesh for the density of states): 23 s on 16 vCPUs (AMD EPYC)."]}}